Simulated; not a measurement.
{"formula": "Tl2TeO3", "space_group": "P2_1/c", "property": "point defect", "of": {"defect": "interstitial H"}, "method": {"name": "HSE06 supercell at one k-point, with the atoms held where r²SCAN+rVV10 left them after a search in PBEsol, and corrected for its size", "program": "VASP 6.6.1, with our DFT code for the band gap and the permittivities, and pydefect 0.10.1 for the correction", "known_error": "Hydrogen's levels were 0.09 eV from measured ones on average in eight semiconductors, though in wide gaps it came out deep where a shallow state is also seen."}, "notes": ["Charges from +1 to −1 were calculated, in a supercell of 48 atoms whose images lie 9.6 Å apart. There, at one mean-value k-point, away from Γ, VASP relaxed twelve defect structures with PBEsol, and then, with r²SCAN+rVV10, the best at each charge that the defect held. A relaxation stops, often at its first step in the second functional, once it is predicted to gain under 4 meV more in the first or 8 meV in the second, and that gain is counted. One that runs out of steps may have up to 50 meV left. The size correction (after Kumagai and Oba) uses a static permittivity of 17 to 20 by axis.", "Only its likeliest places were calculated, so a lower one may have been missed. Only the nearest neighbours are listed, so longer bonds may be left out.", "In such a compound of Tl, HSE06's gap may be too wide as well as too narrow, and the levels' depths err with it.", "The remaining notes are on the crystal's structure and ground state.", "The gap in r²SCAN+rVV10 is typically 20 to 30% too narrow, by our tests."], "structure": {"cell": {"a": 8.877, "b": 4.824, "c": 11.693, "beta": 109.48}, "sites": [["Tl", "4e", 0.0044, 0.2348, 0.3854], ["Tl", "4e", 0.3079, 0.2305, 0.1884], ["Te", "4e", 0.3339, 0.7494, 0.4291], ["O", "4e", 0.1142, 0.7006, 0.3424], ["O", "4e", 0.3312, 0.1384, 0.4265], ["O", "4e", 0.4078, 0.6956, 0.2976]], "relaxed_in": "r²SCAN+rVV10", "starting_structure": "a calculated one from the Materials Cloud three-dimensional crystals database, as copied in the data set Massive Atomic Diversity"}, "values": {"host_band_gap_eV": 3.1, "stable_charges": [1, -1], "transition_levels": [{"charges": "+1/-1", "above_valence_band_eV": 2.62, "below_conduction_band_eV": 0.48}]}, "ground_state": {"method": "r²SCAN+rVV10", "program": "our DFT code", "energy_above_hull_meV_per_atom": 0, "magnetic_order": "none"}, "notes_on_the_results": {"notes": ["VASP then ran HSE06 on four of the defect's structures and on the perfect cell, with the atoms held. Those are the states that were stable in r²SCAN or might become so, and the hybrid hasn't tested any other charge. The valence-band top is the perfect cell's highest level, moved by r²SCAN's step from its k-point to the true top, and the gap of 3.1 eV is HSE06's by our DFT code. These values leave out spin–orbit coupling, which narrows the ground state's gap by 0.10 eV.", "As the Fermi level rises through the gap, the defect's charge goes from +1 to −1. (+1/−1) lies 2.62 eV above the valence-band top and 0.48 eV below the conduction-band bottom. It takes more than one electron at once (negative U), and there the charge 0 lies 0.44 eV higher by a hydrogen-like estimate.", "Counting from the valence-band top, the study from r²SCAN+rVV10's energies, in the same gap, has (+1/−1) at 2.41 eV.", "At a charge of +1, it has 1 O at 0.97 Å. At a charge of −1, it has 1 Te at 1.98 Å and 1 Tl at 2.46 Å."]}, "run_times": {"this_property": ["Our DFT code, r²SCAN single point (24 atoms, 18 k-points): 15 s on 4 vCPUs (AMD EPYC).", "Our DFT code, r²SCAN single point (24 atoms, 96 k-points): 14 s on 16 vCPUs (AMD EPYC).", "Our DFT code, r²SCAN single point with band energies, 4 runs (24 atoms, 18 k-points): from 8 s (bands at 15 k-points) to 21 s (bands at 74 k-points) on 16 vCPUs (AMD EPYC), summing to 54 s.", "Our DFT code, HSE06 single point with band energies (24 atoms, 18 k-points, bands at 2 k-points): 3.0 min on 16 vCPUs (AMD EPYC).", "Our DFT code, r²SCAN single point with band energies (24 atoms, 50 k-points, bands at 4 k-points): 27 s on 4 vCPUs (Intel Xeon Platinum 8175M).", "Our DFT code, r²SCAN DFPT Γ-point phonons, permittivity and Born charges with their ground state (24 atoms, 36 k-points, further k-points of its own for the field's response): 2.1 min on 16 vCPUs (Intel Xeon 6975P-C).", "pydefect, finite-size charge corrections, 17 runs: 2 to 4 s each on 4 vCPUs (AMD EPYC), summing to 46 s.", "Its runs, timed or not, include those on the perfect crystal, and the semilocal search for the defect's structures."]}}